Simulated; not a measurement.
{"formula": "BaSr2LaPt", "space_group": "P4/mmm", "property": "Bader charges", "method": {"name": "r²SCAN, with Bader's analysis of the density", "program": "our DFT code", "known_error": "In our tests on over 100 crystals, our DFT code's and VASP's mean charges of an element differed by 0.01 e in the median, and by about 0.3 e at most, in perchlorates, where our DFT code's match a calculation with all the electrons."}, "notes": ["A Bader charge is not an oxidation state: in a salt it's usually smaller, and in an alloy it also counts how the atoms share the space.", "Our own script averages the atoms' charges, and gives any maximum of the density on a bond between two like atoms of a non-metal or metalloid to those atoms.", "Electrons between the atoms, as in an electride, count as an atom's unless the density has a maximum there.", "The values leave out spin–orbit coupling."], "structure": {"cell": {"a": 6.216, "c": 5.665}, "sites": [["Ba", "1a", 0, 0, 0], ["Sr", "2e", 0, 0.5, 0.5], ["La", "1c", 0.5, 0.5, 0], ["Pt", "1d", 0.5, 0.5, 0.5]], "relaxed_in": "r²SCAN", "starting_structure": "a calculated one from the Alexandria database"}, "values": {"mean_charges_e": {"Ba": 0.26, "Sr": 1.09, "La": 0.08, "Pt": -2.51}, "mean_basin_volumes_Å3": {"Ba": 54.6, "Sr": 28.4, "La": 55.5, "Pt": 52.1}}, "ground_state": {"method": "r²SCAN", "program": "our DFT code", "energy_above_hull_meV_per_atom": 72, "magnetic_order": "none"}, "run_times": {"this_property": ["Our DFT code, r²SCAN single point with Bader charges (5 atoms, 384 k-points): 15 s on 4 vCPUs (AMD EPYC)."]}}